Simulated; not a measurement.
{"formula": "NaBa3TaO6", "space_group": "R-3c", "property": "point defect", "of": {"defect": "Na vacancy"}, "method": {"name": "r²SCAN supercell at one k-point, searched from several starting structures in PBEsol, corrected for its size, and set against HSE06's band edges", "program": "VASP 6.6.1, with our DFT code for the band edges and the permittivity, and pydefect 0.10.1 for the correction", "known_error": "This sort of defect wasn't checked systematically, but donors' levels deeper than 0.1 eV were 0.4 eV from measured ones on average, and anion vacancies' 0.6 eV, and localised holes were up to 0.8 eV too deep; formation energies were 0.5 eV off for Schottky and Frenkel pairs, nearly all in halides, and a like calculation of neutral oxygen vacancies was 0.8 eV off."}, "notes": ["Charges from +1 to −1 were calculated, in a supercell of 66 atoms whose images lie 10.3 Å apart. There, at one mean-value k-point, away from Γ, VASP relaxed nine defect structures with PBEsol, and then, with r²SCAN, the best at each charge that the defect held. A relaxation stops, often at its first step in the second functional, once it is predicted to gain under 4 meV more in the first or 8 meV in the second, and that gain is counted. One that runs out of steps may have up to 50 meV left. The size correction (after Kumagai and Oba) uses a static permittivity of 15 to 22 by axis.", "The remaining notes are on the crystal's structure and ground state.", "In a wide-gap oxide of Ti, V, Nb, Ta, Mo or W, the gap in r²SCAN is typically 0 to 15% below the measured edge of absorption, by our tests."], "caution": "Some of these results are doubtful; see the notes after them.", "structure": {"cell": {"a": 10.296, "c": 11.936}, "sites": [["Na", "6a", 0, 0, 0.25], ["Ba", "18e", 0.3513, 0, 0.25], ["Ta", "6b", 0, 0, 0], ["O", "36f", 0.0202, 0.1683, 0.4021]], "relaxed_in": "r²SCAN", "starting_structure": "a calculated one from the Materials Project"}, "values": {"host_band_gap_eV": 4.92, "stable_charges": [1, 0, -1], "further_charges_may_be_stable": true, "transition_levels": [{"charges": "+1/0", "above_valence_band_eV": null, "below_conduction_band_eV": null}, {"charges": "0/-1", "above_valence_band_eV": 0.94, "below_conduction_band_eV": 3.98, "kind": "hole localised at the defect"}], "formation_energy_with_fermi_level_at_valence_band_top_eV": {"+1": 0.91, "0": 1.32, "-1": 2.25}, "formation_energy_with_fermi_level_in_mid_gap_eV": -0.21, "growth_for_these_energies": {"favours_the_defect": "most", "chemical_potentials_from_elements_at_0_K_eV": {"Na": -2.53}, "in_equilibrium_with": ["O₂ gas at 1000 K and 1 bar", "solid BaO from the Materials Project", "solid Ba₄Ta₂O₉ from the Materials Project"]}, "opposite_growth": {"chemical_potentials_from_elements_at_0_K_eV": {"Na": 0.0}, "in_equilibrium_with": ["elemental Na"], "adds_to_formation_energy_eV": 2.53}, "unpaired_electrons": {"+1": 0, "0": 1, "-1": 0}, "capture_of_a_carrier": {"charge_before": 0, "captures": "electron", "zero_phonon_line_eV": 3.98, "relaxation_energy_eV": 1.2, "mean_phonon_energy_meV": 47, "huang_rhys_factor": 25.7, "classical_barrier_to_nonradiative_capture_eV": 1.62, "emission_peak_if_radiative_eV": 2.79, "emission_width_at_300_K_eV": 0.66}}, "ground_state": {"method": "r²SCAN", "program": "our DFT code", "energy_above_hull_meV_per_atom": 0, "magnetic_order": "none"}, "notes_on_the_results": {"notes": ["Aligned by the mean electrostatic potential, HSE06's valence-band top lies 0.72 eV below r²SCAN's, and its conduction-band bottom 0.35 eV above r²SCAN's, whose gap is 3.85 eV with the supercell's settings. These values leave out spin–orbit coupling, which hardly changes the ground state's gap. Unless it is said below, a deep level stays put while those edges move, so its depth changes by that edge's shift.", "The level (+1/0) isn't settled, since if the localised hole comes out too deep, it comes out too near the valence band. The crossing (+1/−1) doesn't depend on that, and lies 0.67 eV above the valence-band top. At the level (0/−1) the hole is localised on a pair of O that were 2.83 Å apart. Its energy is taken from the orbital that it empties, in the distorted cell with that orbital filled, since r²SCAN would spread it out, and moves with the valence-band top from r²SCAN to HSE06.", "At a charge of −1, its 6 nearest O (at first 2.45 Å away) move about 0.1 Å outwards. At a charge of +1, its 6 nearest O (at first 2.45 Å away) move by up to 0.2 Å outwards and 0.6 Å inwards, and two O have formed a bond of 1.51 Å. At a charge of 0 the defect has the localised hole. It is shared by two O, which close from 2.83 to 2.47 Å and hold 51% and 37% of its orbital.", "At a charge of 0 the defect can capture an electron from the conduction-band bottom, which frees 3.98 eV. The atoms then move, by 3.4 amu^½ Å in mass-weighted distance, and give 1.20 eV to phonons, so the emission peaks at 2.79 eV. Of that relaxation, 0.35 eV is the correction for the cell's size, mostly for the ions' polarisation beyond it. The motion and its forces are only those within the cell. By the forces that set off that motion, the phonons' mean energy is 47 meV, and so the Huang–Rhys factor is 26. That makes the band 0.56 eV wide at half its height in the cold, and 0.66 eV at 300 K. The two states' parabolas cross 1.6 eV up, which is the classical barrier to capture without light. Any error in HSE06's gap passes into these energies. Stiff modes rule the phonons' mean energy, so the Huang–Rhys factor is a lower bound. In our tests in GaN, this method's emission peaks were 0.15 to 0.9 eV too low.", "With the Fermi level at the valence-band top, Ta on Na's site and a distant vacancy of Ta together cost 1.4 eV less, so there this vacancy may turn into such a pair. By this method a hole also traps itself in the perfect crystal, by 0.68 eV, so no more than the rest of its depth binds it to the defect.", "These numbers aren't settled, and are only for information. Counted from the valence-band top, the runs put the level (+1/0) at 0.40 eV.", "O₂ is taken as no richer than at 1000 K and 1 bar, and all else is at 0 K. With the Fermi level less than 2.67 eV below the conduction-band bottom its energy is below zero, so it would form until it had pushed the Fermi level back.", "The charge 0 is stable by only 0.27 eV, which is within this method's error, so it may not be stable at all. In such a compound of Ta, HSE06's gap may be too wide as well as too narrow, and the levels' depths err with it. The edges' error also passes into the formation energies of charged states, and of those with a shallow or localised carrier."]}, "run_times": {"this_property": ["Our DFT code, r²SCAN single point (22 atoms, 32 k-points): 14 s on 4 vCPUs (Intel Xeon).", "Our DFT code, HSE06 single point with band energies (22 atoms, 3×3×3 k-mesh, bands at 1 k-point): 92 s on 16 vCPUs (Intel Xeon).", "Our DFT code, r²SCAN single point with band energies (22 atoms, 54 k-points, bands at 4 k-points): 16 s on 4 vCPUs (Intel Xeon).", "Our DFT code, r²SCAN DFPT Γ-point phonons, permittivity and Born charges with their ground state (22 atoms, 32 k-points, further k-points of its own for the field's response): 48 s on 16 vCPUs (AMD EPYC).", "pydefect, finite-size charge corrections, 14 runs: 2 to 5 s each on 4 vCPUs, summing to 41 s.", "Its runs, timed or not, include those on the perfect crystal, and any on an element, but not those behind its hull of competing phases."]}}